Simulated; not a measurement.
{"formula": "Ca3Ga3TaSi2O14", "space_group": "P321", "property": "shifts of the vibrations at Γ with pressure", "method": {"name": "harmonic modes at Γ, from force constants by perturbation theory in r²SCAN, in cells with 2% less and more volume, with the shape and atoms relaxed", "program": "The DFT code, with our own scripts for the modes and their slopes", "known_error": "In our tests on 14 insulators without moments, half of 62 measured slopes, all under 10 cm⁻¹ per GPa, were met within 0.4, and nine in ten within 1.1."}, "notes": ["A Grüneisen parameter is −d ln ν/d ln V, and a slope is that times the frequency over the bulk modulus, both at zero pressure and 0 K.", "Under 50 cm⁻¹ neither a Grüneisen parameter nor a slope counts as a value, since a small error in the forces can change them much.", "In our tests, two codes' Grüneisen parameters differed by up to 0.15 for lines above 170 cm⁻¹, and mostly by up to 0.4 for those from 90 to 150, and none under 90 was compared. For a line near 90 cm⁻¹ that pressure softens fast, they were −5.9 and −4.4.", "Polar modes are taken at their transverse frequencies.", "The values leave out spin–orbit coupling.", "The remaining notes are on the crystal's structure and ground state.", "In a wide-gap oxide of Ti, V, Nb, Ta, Mo or W, the gap in r²SCAN is typically 0 to 15% below the measured edge of absorption, by our tests."], "structure": {"cell": {"a": 8.105, "c": 4.978}, "sites": [["Ca", "3e", 0.4235, 0, 0], ["Ga", "3f", 0.7448, 0, 0.5], ["Ta", "1a", 0, 0, 0], ["Si", "2d", "1/3", "2/3", 0.5511], ["O", "2d", "1/3", "2/3", 0.2304], ["O", "6g", 0.0846, 0.2252, 0.2361], ["O", "6g", 0.1554, 0.679, 0.6903]], "relaxed_in": "r²SCAN", "starting_structure": "a measured one from the Crystallography Open Database"}, "values": {"highest_mode_slope_cm-1_per_GPa": 3.3, "highest_mode_gruneisen_parameter": 0.37, "least_gruneisen_parameter_of_modes_from_50_cm-1": -2.1, "modes": [{"frequency_cm-1": 47, "symmetry": "A2", "allowed_in": "infrared", "gruneisen_parameter": null, "slope_cm-1_per_GPa": null, "kinetic_energy_and_motion": "O 76%, Ca 17%; turns SiO₄ groups"}, {"frequency_cm-1": 71, "symmetry": "E", "allowed_in": "Raman and infrared", "gruneisen_parameter": 9.8, "slope_cm-1_per_GPa": 6.3, "kinetic_energy_and_motion": "Ca 75%, O 17%"}, {"frequency_cm-1": 107, "symmetry": "A2", "allowed_in": "infrared", "gruneisen_parameter": -2.1, "slope_cm-1_per_GPa": -2.0, "kinetic_energy_and_motion": "O 42%, Ta 21%, Ga 15%"}, {"frequency_cm-1": 111, "symmetry": "E", "allowed_in": "Raman and infrared", "gruneisen_parameter": -0.8, "slope_cm-1_per_GPa": -0.8, "kinetic_energy_and_motion": "Ga 54%, O 22%, Ta 16%"}, {"frequency_cm-1": 139, "symmetry": "A2", "allowed_in": "infrared", "gruneisen_parameter": 1.1, "slope_cm-1_per_GPa": 1.4, "kinetic_energy_and_motion": "Ca 43%, O 33%, Ga 22%"}, {"frequency_cm-1": 146, "symmetry": "E", "allowed_in": "Raman and infrared", "gruneisen_parameter": 0.6, "slope_cm-1_per_GPa": 0.8, "kinetic_energy_and_motion": "O 36%, Ca 35%, Ta 18%"}, {"frequency_cm-1": 155, "symmetry": "E", "allowed_in": "Raman and infrared", "gruneisen_parameter": 0.5, "slope_cm-1_per_GPa": 0.6, "kinetic_energy_and_motion": "Ga 37%, O 37%"}, {"frequency_cm-1": 157, "symmetry": "A1", "allowed_in": "Raman", "gruneisen_parameter": 1.0, "slope_cm-1_per_GPa": 1.5, "kinetic_energy_and_motion": "Ga 41%, Ca 30%, O 23%"}, {"frequency_cm-1": 165, "symmetry": "A2", "allowed_in": "infrared", "gruneisen_parameter": -0.2, "slope_cm-1_per_GPa": -0.2, "kinetic_energy_and_motion": "O 33%, Ca 32%, Ta 22%"}, {"frequency_cm-1": 171, "symmetry": "E", "allowed_in": "Raman and infrared", "gruneisen_parameter": 0.88, "slope_cm-1_per_GPa": 1.4, "kinetic_energy_and_motion": "O 65%"}, {"frequency_cm-1": 199, "symmetry": "A1", "allowed_in": "Raman", "gruneisen_parameter": 1.29, "slope_cm-1_per_GPa": 2.3, "kinetic_energy_and_motion": "O 72%, Si 17%"}, {"frequency_cm-1": 207, "symmetry": "E", "allowed_in": "Raman and infrared", "gruneisen_parameter": 1.1, "slope_cm-1_per_GPa": 2.1, "kinetic_energy_and_motion": "Ga 35%, O 34%, Ca 28%"}, {"frequency_cm-1": 230, "symmetry": "E", "allowed_in": "Raman and infrared", "gruneisen_parameter": 1.84, "slope_cm-1_per_GPa": 3.8, "kinetic_energy_and_motion": "Ca 58%, O 33%"}, {"frequency_cm-1": 233, "symmetry": "E", "allowed_in": "Raman and infrared", "gruneisen_parameter": 1.63, "slope_cm-1_per_GPa": 3.4, "kinetic_energy_and_motion": "O 34%, Ca 33%, Ga 32%"}, {"frequency_cm-1": 241, "symmetry": "A1", "allowed_in": "Raman", "gruneisen_parameter": 0.58, "slope_cm-1_per_GPa": 1.2, "kinetic_energy_and_motion": "Ca 49%, O 37%"}, {"frequency_cm-1": 249, "symmetry": "A2", "allowed_in": "infrared", "gruneisen_parameter": 0.85, "slope_cm-1_per_GPa": 1.9, "kinetic_energy_and_motion": "Ga 51%, Ca 24%, O 16%"}, {"frequency_cm-1": 270, "symmetry": "A1", "allowed_in": "Raman", "gruneisen_parameter": 1.65, "slope_cm-1_per_GPa": 4.0, "kinetic_energy_and_motion": "O 70%, Si 15%"}, {"frequency_cm-1": 273, "symmetry": "E", "allowed_in": "Raman and infrared", "gruneisen_parameter": 0.74, "slope_cm-1_per_GPa": 1.8, "kinetic_energy_and_motion": "O 69%, Ga 24%"}, {"frequency_cm-1": 291, "symmetry": "A2", "allowed_in": "infrared", "gruneisen_parameter": 0.68, "slope_cm-1_per_GPa": 1.8, "kinetic_energy_and_motion": "Ga 40%, Ta 24%, O 22%"}, {"frequency_cm-1": 299, "symmetry": "E", "allowed_in": "Raman and infrared", "gruneisen_parameter": 0.16, "slope_cm-1_per_GPa": 0.4, "kinetic_energy_and_motion": "O 67%, Ca 22%"}, {"frequency_cm-1": 311, "symmetry": "E", "allowed_in": "Raman and infrared", "gruneisen_parameter": 0.95, "slope_cm-1_per_GPa": 2.7, "kinetic_energy_and_motion": "O 82%"}, {"frequency_cm-1": 320, "symmetry": "A2", "allowed_in": "infrared", "gruneisen_parameter": 2.21, "slope_cm-1_per_GPa": 6.4, "kinetic_energy_and_motion": "Ca 45%, O 43%"}, {"frequency_cm-1": 333, "symmetry": "E", "allowed_in": "Raman and infrared", "gruneisen_parameter": 0.85, "slope_cm-1_per_GPa": 2.5, "kinetic_energy_and_motion": "O 82%"}, {"frequency_cm-1": 367, "symmetry": "A1", "allowed_in": "Raman", "gruneisen_parameter": 0.49, "slope_cm-1_per_GPa": 1.6, "kinetic_energy_and_motion": "O 66%, Ga 29%"}, {"frequency_cm-1": 447, "symmetry": "E", "allowed_in": "Raman and infrared", "gruneisen_parameter": 0.64, "slope_cm-1_per_GPa": 2.6, "kinetic_energy_and_motion": "O 78%, Si 15%; bends SiO₄ groups"}, {"frequency_cm-1": 465, "symmetry": "E", "allowed_in": "Raman and infrared", "gruneisen_parameter": 0.58, "slope_cm-1_per_GPa": 2.4, "kinetic_energy_and_motion": "O 85%; bends SiO₄ groups"}, {"frequency_cm-1": 485, "symmetry": "E", "allowed_in": "Raman and infrared", "gruneisen_parameter": 1.18, "slope_cm-1_per_GPa": 5.2, "kinetic_energy_and_motion": "O 91%"}, {"frequency_cm-1": 522, "symmetry": "A2", "allowed_in": "infrared", "gruneisen_parameter": 1.22, "slope_cm-1_per_GPa": 5.7, "kinetic_energy_and_motion": "O 89%"}, {"frequency_cm-1": 538, "symmetry": "E", "allowed_in": "Raman and infrared", "gruneisen_parameter": 1.19, "slope_cm-1_per_GPa": 5.8, "kinetic_energy_and_motion": "O 81%"}, {"frequency_cm-1": 568, "symmetry": "E", "allowed_in": "Raman and infrared", "gruneisen_parameter": 0.83, "slope_cm-1_per_GPa": 4.3, "kinetic_energy_and_motion": "O 68%, Si 21%; bends SiO₄ groups"}, {"frequency_cm-1": 585, "symmetry": "A1", "allowed_in": "Raman", "gruneisen_parameter": 1.48, "slope_cm-1_per_GPa": 7.8, "kinetic_energy_and_motion": "O 98%"}, {"frequency_cm-1": 600, "symmetry": "A2", "allowed_in": "infrared", "gruneisen_parameter": 0.98, "slope_cm-1_per_GPa": 5.3, "kinetic_energy_and_motion": "O 79%, Ga 16%; stretches Ga–O"}, {"frequency_cm-1": 613, "symmetry": "E", "allowed_in": "Raman and infrared", "gruneisen_parameter": 0.84, "slope_cm-1_per_GPa": 4.6, "kinetic_energy_and_motion": "O 77%"}, {"frequency_cm-1": 622, "symmetry": "A1", "allowed_in": "Raman", "gruneisen_parameter": 0.68, "slope_cm-1_per_GPa": 3.8, "kinetic_energy_and_motion": "O 82%, Si 15%; bends SiO₄ groups"}, {"frequency_cm-1": 629, "symmetry": "A2", "allowed_in": "infrared", "gruneisen_parameter": 0.71, "slope_cm-1_per_GPa": 4.0, "kinetic_energy_and_motion": "O 85%; bends SiO₄ groups"}, {"frequency_cm-1": 648, "symmetry": "E", "allowed_in": "Raman and infrared", "gruneisen_parameter": 0.57, "slope_cm-1_per_GPa": 3.3, "kinetic_energy_and_motion": "O 93%; stretches Ga–O"}, {"frequency_cm-1": 700, "symmetry": "E", "allowed_in": "Raman and infrared", "gruneisen_parameter": 0.95, "slope_cm-1_per_GPa": 6.0, "kinetic_energy_and_motion": "O 92%; stretches Ga–O"}, {"frequency_cm-1": 799, "symmetry": "A1", "allowed_in": "Raman", "gruneisen_parameter": 0.41, "slope_cm-1_per_GPa": 3.0, "kinetic_energy_and_motion": "O 98%"}, {"frequency_cm-1": 873, "symmetry": "E", "allowed_in": "Raman and infrared", "gruneisen_parameter": 0.59, "slope_cm-1_per_GPa": 4.6, "kinetic_energy_and_motion": "O 64%, Si 36%; stretches Si–O antisymmetrically"}, {"frequency_cm-1": 884, "symmetry": "A2", "allowed_in": "infrared", "gruneisen_parameter": 0.45, "slope_cm-1_per_GPa": 3.6, "kinetic_energy_and_motion": "O 97%; stretches Si–O symmetrically"}, {"frequency_cm-1": 886, "symmetry": "A1", "allowed_in": "Raman", "gruneisen_parameter": 0.43, "slope_cm-1_per_GPa": 3.5, "kinetic_energy_and_motion": "O 98%; stretches Si–O symmetrically"}, {"frequency_cm-1": 928, "symmetry": "E", "allowed_in": "Raman and infrared", "gruneisen_parameter": 0.47, "slope_cm-1_per_GPa": 4.0, "kinetic_energy_and_motion": "O 66%, Si 34%; stretches Si–O antisymmetrically"}, {"frequency_cm-1": 996, "symmetry": "A2", "allowed_in": "infrared", "gruneisen_parameter": 0.36, "slope_cm-1_per_GPa": 3.2, "kinetic_energy_and_motion": "O 56%, Si 44%; stretches Si–O antisymmetrically"}, {"frequency_cm-1": 998, "symmetry": "A1", "allowed_in": "Raman", "gruneisen_parameter": 0.37, "slope_cm-1_per_GPa": 3.3, "kinetic_energy_and_motion": "O 57%, Si 43%; stretches Si–O antisymmetrically"}], "bulk_modulus_GPa": 111, "percent_change_of_axes_for_1_percent_of_volume": {"a": 0.4, "c": 0.2}}, "ground_state": {"method": "r²SCAN", "program": "dft", "energy_above_hull_meV_per_atom": 4, "magnetic_order": "none"}, "notes_on_the_results": {"notes": ["A separate calculation of its harmonic spectrum, by frozen waves, found no imaginary mode at its own wavevectors."]}, "run_times": {"this_property": ["r²SCAN relaxation in a fixed cell, 5 runs (23 atoms, 180 k-points): from 13 s (1 step) to 32 s (5 steps) on 16 vCPUs (AMD EPYC), summing to 1.9 min.", "r²SCAN DFPT Γ-point phonons with their ground state, 3 runs (23 atoms, 36 k-points): 54 to 93 s each on 16 vCPUs (Intel Xeon), summing to 4.0 min.", "Together these used 93 vCPU-minutes."]}}